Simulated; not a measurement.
{"formula": "CaMg2Bi2", "space_group": "P-3m1", "property": "relaxed structure and ground state", "method": {"name": "PBE", "program": "dft", "in_general": "The crystal is relaxed with density functional theory in a plane-wave PAW code, using PBE, a GGA functional, with spin. DFT starts from a learned potential's guess (PET-MAD or PET-OMat) where that lies near the starting structure, and from the starting structure too where the guess goes far. A few collinear magnetic orders are tried wherever a moment survives, and the relaxation keeps the starting symmetry unless such an order lowers it. All this is at 0 K, for perfectly ordered crystals, without zero-point energy, spin–orbit coupling, a Hubbard U or long-range dispersion forces.", "caveats": ["Spin–orbit coupling, which is left out, may narrow or close this gap. In our tests on 266 insulators with bismuth, pooled over methods from PBE and r²SCAN to hybrids and G₀W₀, it took 0.45 eV off the gap in the median, and up to 1.7."]}, "values": {"volume_Å3_per_atom": 30.71, "density_g_per_cm3": 5.48, "formation_energy_eV_per_atom": -0.556, "band_gap_eV": 0.44, "least_direct_gap_eV": 0.44, "magnetic_order": "none"}, "structure": {"cell": {"a": 4.792, "c": 7.721}, "sites": [["Ca", "1a", 0, 0, 0], ["Mg", "2d", "1/3", "2/3", 0.3721], ["Bi", "2d", "1/3", "2/3", 0.7607]], "relaxed_in": "PBE", "starting_structure": "a measured one from the Crystallography Open Database", "before_relaxation": {"space_group": "P-3m1", "cell": {"a": 4.724, "c": 7.651}, "sites": [["Ca", "1a", 0, 0, 0], ["Mg", "2d", "1/3", "2/3", 0.3699], ["Bi", "2d", "1/3", "2/3", 0.7587]]}}, "measured": ["Measured at 173 K: a = 4.724 Å and c = 7.651 Å (May et al., Inorganic Chemistry, 2011; COD 4326718). The relaxed volume is 3.8% larger. In the measured cell, the relaxed fractional coordinates put every atom within 0.02 Å of its measured place."], "notes_on_the_results": {"notes": ["Relaxed CaMg₂Bi₂: space group P-3m1, 5 atoms in the primitive cell, 30.71 Å³ per atom, 5.48 g/cm³", "Neighbours: Ca has 6 Bi at 3.33 Å [octahedron]. Mg has 4 Bi (3 at 2.95 and 1 at 3.00 Å) and 3 Mg at 3.40 Å. Bi has 4 Mg (3 at 2.95 and 1 at 3.00 Å) and 3 Ca at 3.33 Å. The shortest Ca–Mg distance is 3.99 Å.", "Formation energy: −0.556 eV per atom, from fcc Ca (space group Fm-3m), hcp Mg (space group P6_3/mmc) and rhombohedral Bi (space group R-3m).", "Magnetism: no moments survive from a start with parallel spins.", "Band gap (PBE): 0.44 eV, direct, at Γ. Spin–orbit coupling, which is left out, may narrow or close this gap. In our tests on 266 insulators with bismuth, pooled over methods from PBE and r²SCAN to hybrids and G₀W₀, it took 0.45 eV off the gap in the median, and up to 1.7."]}, "run_times": {"this_calculation": ["PBE single point, 2 runs (5 atoms): 5 s (75 k-points, spin-polarised) and 5 s (288 k-points) on 4 vCPUs (Intel Xeon).", "PBE relaxation (5 atoms, 144 k-points, 5 steps): 8 s on 4 vCPUs (Intel Xeon).", "PBE single point with band energies, 4 runs (5 atoms, 196 k-points): from 4 s (bands at 5 k-points) to 9 s (bands at 125 k-points) on 4 vCPUs (Intel Xeon), summing to 24 s.", "Together these used 2.8 vCPU-minutes."]}}